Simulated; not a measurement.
{"formula": "MgInNpCl6", "space_group": "P-31c", "property": "relaxed structure and formation energy", "method": {"name": "r²SCAN+rVV10", "program": "dft", "known_error": "On compounds of Pa to Cm in our tests, with or without rVV10, it missed over 50 measured formation enthalpies by 0.07 to 0.08 eV per atom and 147 volumes by 2.2% on average."}, "notes": ["A learned potential took the relaxation's first steps, and DFT finished it. No distortion of lower symmetry was looked for, except any that an order of spins or orbitals brings, so the crystal may be unstable against one.", "The values with spin–orbit coupling rest on a further run, with no atom moved and the spins started along c. All the others leave it out. With Pa to Cm we haven't tested the coupling's effect on the formation energy against measurement, and it can differ much between functionals and between programs.", "The hull is built from a list of measured and predicted phases of these elements, in the same method. Most of those were relaxed by a learned potential and then loosely by DFT, which in a few left the potential's cell as it was.", "In our tests the cohesive energies of Th to Cm missed by up to 1 eV per atom.", "The formation energy is relative to hcp Mg, fcc In, α-Np and Cl₂ molecules.", "Our list of phases has no other structure of this formula, so none was compared.", "A partly filled 5f shell has several states in r²SCAN, and a calculation can end in one that is up to 0.1 eV per atom above the lowest, with another gap and another ranking of the magnetic orders.", "The moments on neptunium are the spins alone, without the orbital moment, which opposes the spin and is usually as large or larger. The real moments on neptunium, and their order, may be quite different, or they may vanish.", "Neptunium has no stable isotope, so this crystal is radioactive.", "With spin–orbit coupling a gap in r²SCAN+rVV10 is usually too narrow, so it needn't be nearer the real one than the gap without.", "r²SCAN+rVV10 can choose the wrong magnetic order, or give one to a crystal that really has none."], "caution": "Some of these results are doubtful; see the notes after them.", "values": {"formation_energy_eV_per_atom": -2.005, "energy_above_hull_meV_per_atom": 89, "cohesive_energy_eV_per_atom": 3.92, "band_gap_eV": 1.96, "gap_is_direct": false, "least_direct_gap_eV": 1.98, "density_g_per_cm3": 3.64, "volume_Å3_per_atom": 29.85, "magnetic_order": "ferromagnetic", "kind_of_order_is_decided_in_this_method": false, "net_moment_μB_per_formula_unit": 4.0, "formation_energy_with_spin_orbit_eV_per_atom": -1.974, "band_gap_with_spin_orbit_eV": 1.78, "dimensions_of_bonding": 3, "is_polar": false, "nearest_neighbours_Å": {"Mg–Cl": 2.51, "Np–Cl": 2.75, "In–Cl": 3.13}, "neighbours": {"Mg": "6 Cl at 2.51 Å [MgCl₆ octahedron, angles 85 to 95°]", "In": "6 Cl at 3.13 Å [InCl₆ octahedron]", "Np": "6 Cl at 2.75 Å [NpCl₆ octahedron, angles 77 to 96°]", "Cl": "1 Mg at 2.51 Å, 1 Np at 2.75 Å and 1 In at 3.13 Å"}, "lowest_mixture_of_other_formulas": [{"formula": "MgInCl3", "space_group": "Pnma", "share_of_atoms": 0.556, "formation_energy_eV_per_atom": -1.744, "structure_is_by_analogy": true}, {"formula": "NpCl3", "space_group": "P6_3/m", "share_of_atoms": 0.444, "formation_energy_eV_per_atom": -2.533, "structure_is_from": "the Materials Project"}], "energy_above_that_mixture_meV_per_atom": 89}, "structure": {"cell": {"a": 6.933, "c": 12.908}, "sites": [["Mg", "2c", "1/3", "2/3", 0.25], ["In", "2b", 0, 0, 0], ["Np", "2d", "2/3", "1/3", 0.25], ["Cl", "12i", 0.0264, 0.3853, 0.1373]], "relaxed_in": "r²SCAN+rVV10", "before_relaxation": {"source": "a calculated one from the Alexandria database", "space_group": "P-31c", "cell": {"a": 6.941, "c": 13.744}, "sites": [["Mg", "2c", "1/3", "2/3", 0.25], ["In", "2b", 0, 0, 0], ["Np", "2d", "2/3", "1/3", 0.25], ["Cl", "12i", 0.0225, 0.3823, 0.1431]]}}, "notes_on_the_results": {"notes": ["The lowest orders that were compared lie within 1 meV per magnetic atom of each other, so in this method the crystal would order only below about 10 K, if at all, unless other pairs of spins couple more strongly.", "Through its 6 Cl, Mg shares edges with 3 Np, and corners with 6 In. Through its 6 Cl, In shares corners with 6 Mg and 6 Np. Through its 6 Cl, Np shares edges with 3 Mg, and corners with 6 In.", "The magnetic order is undecided, since the lowest states are too close to rank with confidence.", "The band gap is indirect, from a point near k = (0.13, 0.13, 0.11) to a point near k = (0.61, −0.28, 0.42). Both edges of the gap belong to the majority spin. The least direct gap within one spin lies at a point near k = (0.13, 0.13, 0.02). r²SCAN puts the filled 5f levels of neptunium too high and the empty ones too low, so the real gap may be much wider than r²SCAN's, as it was by 1.5 to 2 eV in our tests of three dioxides. Here k is in the reciprocal axes of the conventional cell."]}, "run_times": {"relaxation_and_ground_state": ["The learned potential PET-OMat, first guess at the structure, which DFT may not use (18 atoms): 7 s on 4 vCPUs (AMD EPYC).", "r²SCAN+rVV10 single point, 4 runs (18 atoms, spin-polarised): from 80 s (18 k-points, light settings) to 3.3 min (32 k-points) on 4 vCPUs (Intel Xeon), summing to 8.1 min.", "r²SCAN+rVV10 single point, 4 runs (36 atoms, spin-polarised, light settings): from 38 s (9 k-points) to 65 s (16 k-points) on 16 vCPUs (Intel Xeon), summing to 3.7 min.", "r²SCAN+rVV10 relaxation, 3 runs (18 atoms, spin-polarised): from 55 s (75 k-points, 2 steps) to 5.3 min (32 k-points, 12 steps) on 16 vCPUs, summing to 7.5 min.", "r²SCAN+rVV10 single point with band energies, 4 runs (18 atoms, spin-polarised): from 58 s (18 k-points, bands at 15 k-points) to 75 s (75 k-points, bands at 30 k-points) on 16 vCPUs (Intel Xeon), summing to 4.3 min.", "r²SCAN+rVV10+SOC single point with band energies, 2 runs (18 atoms, 18 k-points): 2.7 min (bands at 15 k-points) and 12 min (with a search for the band edges over many further k-points) on 16 vCPUs (Intel Xeon).", "Together these used 8.6 vCPU-hours."]}}